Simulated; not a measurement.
{"pair": "V–Y", "atomic_numbers": [23, 39], "series": ["Short-range repulsion between V and another atom", "Short-range repulsion between Y and another atom"], "about": "The energy of two neutral atoms as they're pushed together, over that of the separate atoms in the same method. It sets how an ion scatters and slows in plasma etching, sputtering and implantation. Each value is that of the lowest electronic state found with the nuclei at rest. A real collision can be too fast to stay in that state, and can eject electrons, and in a solid the neighbours change the last few eV.", "method": "All-electron calculations in PySCF, spin-unrestricted, with scalar relativity (spin-free X2C), Gaussian nuclei, density fitting and no spin–orbit coupling. The basis is Dyall's uncontracted all-electron triple-zeta one, to which we added even-tempered diffuse functions, and d and f functions in its gaps. It has no counterpoise correction. Of the functionals, r²SCAN is the main one, and only ωB97M-V has a term for dispersion.", "search": "At each distance r²SCAN searched the spins and the numbers of filled σ, π, δ and φ orbitals, in the like double-zeta basis, with real orbitals and the symmetry C2v. It moved one electron at a time, tried the neighbouring distances' configurations and orbitals, and tried opposite spins on the two atoms. The other methods ranked up to twelve of its configurations within 2 eV of its lowest, in that basis. Its own lowest few and each of theirs were then run in the triple-zeta basis, where each method gives its lowest. They all start from r²SCAN's orbitals, so they can miss a state that it puts higher or lacks, as where Hartree–Fock would part the two spins further, or slide into another of the same symmetry. No solution's stability was tested, so one may be a saddle point, and too high. For each free atom, up to eight within 2 eV were run in every method. A d-block atom was also run from every high-spin filling of its s and d orbitals, and of their hybrids. Under about 100 eV, Hartree–Fock then made a like search of its own for the pair, and gives the lower of its two results. MP2 and CCSD(T) weren't run on that search's states.", "correlated_methods": "CCSD(T) is unrestricted MP2 in the triple-zeta basis, plus the difference between CCSD(T) and MP2 in the double-zeta one, without its highest empty orbitals. For the pair it's the lowest over the configurations that are lowest in r²SCAN, ωB97M-V or MP2. A run with an amplitude over 0.6 has broken down, and isn't counted, for the pair or for an atom. CCSD(T) also needs the same Hartree–Fock determinant in both bases. So under 100 eV it isn't given where a jump in the difference between their MP2 correlation energies suggests otherwise, as at about 0.2% of points. MP2 and CCSD(T) correlate the outer 34 of the 62 electrons, and are given only at distances where a gap still lies between those and the rest. In MP2 tests of four heavy pairs that freeze shallow shells, that raised the repulsion by up to 4% at 20 to 110 eV, and by up to 16% at a few eV.", "formulas": "ZBL, Kr–C and Molière aren't calculations of this pair. They're the general screened Coulomb formulas that simulators of sputtering and implantation use, with the last two on Firsov's screening length, as in SDTrimSP's manual (Mutzke et al., report IPP 2019-02).", "numerical_checks": "A sample of 89 pairs was searched again, about twice as widely. Atoms with open d shells are the hardest to search, and there is one such atom in 39 of those pairs, and two in 14. Of the sample's 1845 distances, the second search was over 0.05 eV lower at 5 (at worst by 0.08 eV, for Mg–La at 2.2 Å, or 4% of its energy of 2.11 eV), and the first at 4 (at worst by 0.12 eV, for Br–Zr at 2 Å, or 7.1% of its energy of -1.67 eV). At 24 test geometries of 12 pairs, a much finer grid, exact integrals on the same density, and dropping fewer nearly dependent functions each moved r²SCAN's repulsion by at most 0.004 eV, and at most 0.7%.", "lab_check": "This sort of pair hasn't been checked against measurements, which we have only for pairs of noble gases. Pairs of noble gases missed our check against 26 curves of 14 pairs, which were fitted to the scattering of fast beams between 1954 and 1974, and mostly come from one review (Leonas, Sov. Phys. Usp. 15, 266 (1973)). At the middles of those curves, from 0.4 to 78 eV, r²SCAN's closest approach is off by a mean 5.4% (the mark was 5%, the signed mean is +3.7% and the worst 13%), CCSD(T)'s by 5.4% and the ZBL formula's by 9.7%. In its changes between pairs, of a mean 0.61 Å, r²SCAN is off by 21% (the mark was a third), with the right sign in 219 of the 222 over 0.1 Å.", "doubts": ["CCSD(T) puts the free V atom's configuration that is lowest in r²SCAN 0.3 eV over another. So the two methods' curves end in unlike atoms, and r²SCAN's last few eV are less sure, as are the formulas' errors against them.", "Some of these results are doubtful; see the notes after them."], "free_atoms_in_r²SCAN": {"V": {"spin": 5, "highest_filled_level_eV": -2.8, "spin_in_other_methods": {"ωB97M-V": 3, "Hartree–Fock": 3, "CCSD(T)": 3}}, "Y": {"spin": 1, "highest_filled_level_eV": -3.2}}, "energies_eV": [{"distance_Å": 0.25, "r²SCAN": 9367.9, "LDA": 9345.6, "PBE0": 9362.8, "ωB97M-V": 9367.8, "Hartree–Fock": 9379.2, "ZBL": 9473.8, "Kr–C": 9376.9, "Molière": 9363.8}, {"distance_Å": 0.3, "r²SCAN": 6200.0, "LDA": 6180.5, "PBE0": 6195.7, "ωB97M-V": 6200.2, "Hartree–Fock": 6210.6, "ZBL": 6150.9, "Kr–C": 6135.1, "Molière": 6337.8}, {"distance_Å": 0.35, "r²SCAN": 4211.3, "LDA": 4196.5, "PBE0": 4208.4, "ωB97M-V": 4212.1, "Hartree–Fock": 4219.3, "MP2": 4214.7, "CCSD(T)": 4216.0, "ZBL": 4167.8, "Kr–C": 4179.6, "Molière": 4489.7}, {"distance_Å": 0.4, "r²SCAN": 2893.5, "LDA": 2882.0, "PBE0": 2891.5, "ωB97M-V": 2894.4, "Hartree–Fock": 2899.6, "MP2": 2895.1, "CCSD(T)": 2896.4, "ZBL": 2920.0, "Kr–C": 2936.4, "Molière": 3284.4}, {"distance_Å": 0.45, "r²SCAN": 2065.4, "LDA": 2055.9, "PBE0": 2064.2, "ωB97M-V": 2066.5, "Hartree–Fock": 2071.5, "MP2": 2066.2, "CCSD(T)": 2067.7, "ZBL": 2101.4, "Kr–C": 2114.7, "Molière": 2459.2}, {"distance_Å": 0.5, "r²SCAN": 1520.2, "LDA": 1511.0, "PBE0": 1519.4, "ωB97M-V": 1521.1, "Hartree–Fock": 1529.0, "MP2": 1519.5, "CCSD(T)": 1522.1, "ZBL": 1545.9, "Kr–C": 1554.3, "Molière": 1873.2}, {"distance_Å": 0.6, "r²SCAN": 868.3, "LDA": 860.8, "PBE0": 867.8, "ωB97M-V": 869.0, "Hartree–Fock": 876.8, "MP2": 867.2, "CCSD(T)": 870.0, "ZBL": 881.1, "Kr–C": 882.4, "Molière": 1127.1}, {"distance_Å": 0.7, "r²SCAN": 517.7, "LDA": 511.9, "PBE0": 517.4, "ωB97M-V": 518.2, "Hartree–Fock": 525.2, "MP2": 516.6, "CCSD(T)": 519.1, "ZBL": 529.1, "Kr–C": 527.5, "Molière": 701.1}, {"distance_Å": 0.8, "r²SCAN": 308.2, "LDA": 303.3, "PBE0": 308.1, "ωB97M-V": 308.9, "Hartree–Fock": 316.3, "MP2": 306.6, "CCSD(T)": 309.4, "ZBL": 330.3, "Kr–C": 327.8, "Molière": 446.0}, {"distance_Å": 0.9, "r²SCAN": 185.8, "LDA": 181.4, "PBE0": 185.8, "ωB97M-V": 186.4, "Hartree–Fock": 194.0, "MP2": 183.9, "CCSD(T)": 186.8, "ZBL": 212.4, "Kr–C": 209.8, "Molière": 288.5}, {"distance_Å": 1.0, "r²SCAN": 116.3, "LDA": 112.6, "PBE0": 116.5, "ωB97M-V": 117.3, "Hartree–Fock": 124.0, "MP2": 114.5, "CCSD(T)": 117.5, "ZBL": 140.0, "Kr–C": 137.4, "Molière": 189.0}, {"distance_Å": 1.1, "r²SCAN": 72.47, "LDA": 69.19, "PBE0": 72.65, "ωB97M-V": 73.17, "Hartree–Fock": 80.32, "MP2": 70.59, "CCSD(T)": 73.6, "ZBL": 94.24, "Kr–C": 91.5, "Molière": 125.0}, {"distance_Å": 1.2, "r²SCAN": 45.04, "LDA": 41.86, "PBE0": 45.15, "ωB97M-V": 45.63, "Hartree–Fock": 52.88, "MP2": 42.76, "CCSD(T)": 46.01, "ZBL": 64.6, "Kr–C": 61.78, "Molière": 83.44}, {"distance_Å": 1.3, "r²SCAN": 27.58, "LDA": 24.6, "PBE0": 27.76, "ωB97M-V": 28.23, "Hartree–Fock": 35.5, "MP2": 25.03, "CCSD(T)": 28.49, "ZBL": 45.03, "Kr–C": 42.15, "Molière": 56.07}, {"distance_Å": 1.4, "r²SCAN": 16.38, "LDA": 13.58, "PBE0": 16.64, "ωB97M-V": 17.1, "Hartree–Fock": 24.03, "MP2": 13.87, "CCSD(T)": 17.23, "ZBL": 31.86, "Kr–C": 29.0, "Molière": 37.9}, {"distance_Å": 1.5, "r²SCAN": 9.27, "LDA": 6.641, "PBE0": 9.593, "ωB97M-V": 10.03, "Hartree–Fock": 16.55, "MP2": 6.85, "CCSD(T)": 10.07, "ZBL": 22.86, "Kr–C": 20.09, "Molière": 25.75}, {"distance_Å": 1.6, "r²SCAN": 4.883, "LDA": 2.411, "PBE0": 5.265, "ωB97M-V": 5.674, "Hartree–Fock": 11.61, "MP2": 2.727, "CCSD(T)": 5.61, "ZBL": 16.62, "Kr–C": 14.0, "Molière": 17.57}, {"distance_Å": 1.8, "r²SCAN": 0.785, "LDA": -1.256, "PBE0": 1.117, "ωB97M-V": 1.563, "Hartree–Fock": 5.961, "MP2": -0.787, "CCSD(T)": 1.388, "ZBL": 9.086, "Kr–C": 6.888, "Molière": 8.278}, {"distance_Å": 2.0, "r²SCAN": -0.697, "LDA": -2.438, "PBE0": -0.302, "ωB97M-V": 0.141, "Hartree–Fock": 3.328, "MP2": 0.332, "CCSD(T)": -0.157, "ZBL": 5.166, "Kr–C": 3.437, "Molière": 3.948}, {"distance_Å": 2.2, "r²SCAN": -1.21, "LDA": -2.673, "PBE0": -0.738, "ωB97M-V": -0.311, "Hartree–Fock": 1.902, "MP2": -0.307, "CCSD(T)": -0.533, "ZBL": 3.032, "Kr–C": 1.733, "Molière": 1.902}], "closest_approach": {"about": "The turning point of a head-on collision with that energy in the centre-of-mass frame, by interpolating each method's energies.", "values": [{"energy_eV": 1, "distance_Å": {"r²SCAN": 1.782, "LDA": 1.654, "PBE0": 1.811, "ωB97M-V": 1.856, "MP2": 1.653, "CCSD(T)": 1.833, "ZBL": 2.647, "Kr–C": 2.363, "Molière": 2.378}, "formulas'_errors_in_%_of_r²SCAN's_distance": {"ZBL": 48.6, "Kr–C": 32.6, "Molière": 33.4}, "of_the_methods_but_Hartree–Fock": {"spread_in_%_of_r²SCAN's_distance": 11.4, "against_ZBL": "all stop the atoms closer together"}}, {"energy_eV": 3, "distance_Å": {"r²SCAN": 1.668, "LDA": 1.582, "PBE0": 1.683, "ωB97M-V": 1.704, "Hartree–Fock": 2.037, "MP2": 1.592, "CCSD(T)": 1.698, "ZBL": 2.204, "Kr–C": 2.039, "Molière": 2.075}, "formulas'_errors_in_%_of_r²SCAN's_distance": {"ZBL": 32.2, "Kr–C": 22.3, "Molière": 24.4}, "of_the_methods_but_Hartree–Fock": {"spread_in_%_of_r²SCAN's_distance": 7.4, "against_ZBL": "all stop the atoms closer together"}}, {"energy_eV": 10, "distance_Å": {"r²SCAN": 1.487, "LDA": 1.446, "PBE0": 1.493, "ωB97M-V": 1.501, "Hartree–Fock": 1.643, "MP2": 1.449, "CCSD(T)": 1.501, "ZBL": 1.767, "Kr–C": 1.694, "Molière": 1.749}, "formulas'_errors_in_%_of_r²SCAN's_distance": {"ZBL": 18.8, "Kr–C": 13.9, "Molière": 17.6}, "of_the_methods_but_Hartree–Fock": {"spread_in_%_of_r²SCAN's_distance": 3.7, "against_ZBL": "all stop the atoms closer together"}}, {"energy_eV": 30, "distance_Å": {"r²SCAN": 1.283, "LDA": 1.264, "PBE0": 1.284, "ωB97M-V": 1.288, "Hartree–Fock": 1.343, "MP2": 1.267, "CCSD(T)": 1.289, "ZBL": 1.418, "Kr–C": 1.391, "Molière": 1.46}, "formulas'_errors_in_%_of_r²SCAN's_distance": {"ZBL": 10.5, "Kr–C": 8.4, "Molière": 13.8}, "of_the_methods_but_Hartree–Fock": {"spread_in_%_of_r²SCAN's_distance": 2.0, "against_ZBL": "all stop the atoms closer together"}}, {"energy_eV": 100, "distance_Å": {"r²SCAN": 1.032, "LDA": 1.025, "PBE0": 1.032, "ωB97M-V": 1.034, "Hartree–Fock": 1.049, "MP2": 1.028, "CCSD(T)": 1.035, "ZBL": 1.085, "Kr–C": 1.078, "Molière": 1.155}, "formulas'_errors_in_%_of_r²SCAN's_distance": {"ZBL": 5.1, "Kr–C": 4.4, "Molière": 11.9}, "of_the_methods_but_Hartree–Fock": {"spread_in_%_of_r²SCAN's_distance": 1.0, "against_ZBL": "all stop the atoms closer together"}}, {"energy_eV": 300, "distance_Å": {"r²SCAN": 0.805, "LDA": 0.802, "PBE0": 0.805, "ωB97M-V": 0.806, "Hartree–Fock": 0.811, "MP2": 0.804, "CCSD(T)": 0.806, "ZBL": 0.821, "Kr–C": 0.819, "Molière": 0.891}, "formulas'_errors_in_%_of_r²SCAN's_distance": {"ZBL": 2.0, "Kr–C": 1.8, "Molière": 10.6}, "of_the_methods_but_Hartree–Fock": {"spread_in_%_of_r²SCAN's_distance": 0.5, "against_ZBL": "all stop the atoms closer together"}}, {"energy_eV": 1000, "distance_Å": {"r²SCAN": 0.574, "LDA": 0.572, "PBE0": 0.574, "ωB97M-V": 0.574, "Hartree–Fock": 0.575, "MP2": 0.574, "CCSD(T)": 0.574, "ZBL": 0.577, "Kr–C": 0.577, "Molière": 0.625}, "formulas'_errors_in_%_of_r²SCAN's_distance": {"ZBL": 0.5, "Kr–C": 0.6, "Molière": 8.9}, "of_the_methods_but_Hartree–Fock": {"spread_in_%_of_r²SCAN's_distance": 0.3, "against_ZBL": "all stop the atoms closer together"}}, {"energy_eV": 3000, "distance_Å": {"r²SCAN": 0.395, "LDA": 0.3944, "PBE0": 0.3949, "ωB97M-V": 0.395, "Hartree–Fock": 0.3952, "MP2": 0.395, "CCSD(T)": 0.3951, "ZBL": 0.3961, "Kr–C": 0.3969, "Molière": 0.4153}, "formulas'_errors_in_%_of_r²SCAN's_distance": {"ZBL": 0.3, "Kr–C": 0.5, "Molière": 5.1}, "of_the_methods_but_Hartree–Fock": {"spread_in_%_of_r²SCAN's_distance": 0.2, "against_ZBL": "all stop the atoms closer together"}}]}, "momentum_transfer_cross_section": {"about": "The classical scattering integral of 1 − cos θ over the impact area, at that energy in the centre-of-mass frame, by our own quadrature. A calculated curve counts only where it's positive, so the pair's attraction is left out. The nuclear stopping is the energy that the moving atom loses to one at rest, integrated over the impact area, and so is that area times half its loss in a head-on collision. It's for the elements' mean masses, and leaves out electronic stopping.", "values": [{"energy_eV": 100, "area_Å²": {"r²SCAN": 3.87, "LDA": 3.81, "PBE0": 3.87, "ωB97M-V": 3.87, "MP2": 3.84, "CCSD(T)": 3.89, "ZBL": 4.35, "Kr–C": 4.28, "Molière": 4.85}, "formulas'_errors_in_%_of_r²SCAN's_area": {"ZBL": 12.6, "Kr–C": 10.7, "Molière": 25.3}, "nuclear_stopping": {"V on Y": {"energy_in_the_laboratory_eV": 157, "eV_Å²": {"r²SCAN": 282.0, "ZBL": 317.0}}, "Y on V": {"energy_in_the_laboratory_eV": 275, "eV_Å²": {"r²SCAN": 492.0, "ZBL": 553.0}}}}, {"energy_eV": 300, "area_Å²": {"r²SCAN": 2.43, "LDA": 2.41, "PBE0": 2.43, "ωB97M-V": 2.43, "MP2": 2.42, "CCSD(T)": 2.43, "ZBL": 2.57, "Kr–C": 2.56, "Molière": 3.0}, "formulas'_errors_in_%_of_r²SCAN's_area": {"ZBL": 5.9, "Kr–C": 5.4, "Molière": 23.4}, "nuclear_stopping": {"V on Y": {"energy_in_the_laboratory_eV": 472, "eV_Å²": {"r²SCAN": 530.0, "ZBL": 561.0}}, "Y on V": {"energy_in_the_laboratory_eV": 824, "eV_Å²": {"r²SCAN": 926.0, "ZBL": 980.0}}}}, {"energy_eV": 1000, "area_Å²": {"r²SCAN": 1.31, "LDA": 1.3, "PBE0": 1.31, "ωB97M-V": 1.31, "MP2": 1.31, "CCSD(T)": 1.31, "ZBL": 1.32, "Kr–C": 1.32, "Molière": 1.57}, "formulas'_errors_in_%_of_r²SCAN's_area": {"ZBL": 0.8, "Kr–C": 0.9, "Molière": 19.6}, "nuclear_stopping": {"V on Y": {"energy_in_the_laboratory_eV": 1573, "eV_Å²": {"r²SCAN": 954.0, "ZBL": 962.0}}, "Y on V": {"energy_in_the_laboratory_eV": 2745, "eV_Å²": {"r²SCAN": 1670.0, "ZBL": 1680.0}}}}, {"energy_eV": 3000, "area_Å²": {"r²SCAN": 0.649, "LDA": 0.647, "PBE0": 0.649, "ωB97M-V": 0.649, "MP2": 0.65, "CCSD(T)": 0.65, "ZBL": 0.653, "Kr–C": 0.656, "Molière": 0.747}, "formulas'_errors_in_%_of_r²SCAN's_area": {"ZBL": 0.6, "Kr–C": 1.1, "Molière": 15.1}, "nuclear_stopping": {"V on Y": {"energy_in_the_laboratory_eV": 4719, "eV_Å²": {"r²SCAN": 1420.0, "ZBL": 1430.0}}, "Y on V": {"energy_in_the_laboratory_eV": 8236, "eV_Å²": {"r²SCAN": 2480.0, "ZBL": 2490.0}}}}]}, "electronic_states": {"about": "In r²SCAN. The screening is the energy as a share of the bare nuclei's repulsion. The spin is the excess of electrons with one spin over those with the other, or 2S. Where S² is well over S(S + 1), the determinant mixes several spin states, and its spin needn't be the true ground state's. Other methods' spins are given where their lowest configuration's differs. A dipole is positive if the second atom's end is. The next configuration's energy is over the lowest's, and is given only where one that was run lies within 1 eV. It has to differ in its numbers of σ, π, δ or φ electrons, or of doubly filled orbitals.", "values": [{"distance_Å": 0.25, "screening": 0.181, "electrons": "26 σ, 24 π, 12 δ", "spin": 0, "S²": 0.0, "highest_filled_level_eV": -4.09, "dipole_D": 1.07, "spin_in_other_methods": {"Hartree–Fock": 2}, "next_configuration_eV": 0.38, "starts_tried": 18}, {"distance_Å": 0.3, "screening": 0.144, "electrons": "26 σ, 24 π, 12 δ", "spin": 0, "S²": 0.0, "highest_filled_level_eV": -5.17, "dipole_D": 1.55, "spin_in_other_methods": {"Hartree–Fock": 4}, "next_configuration_eV": 0.23, "starts_tried": 18}, {"distance_Å": 0.35, "screening": 0.114, "electrons": "27 σ, 25 π, 10 δ", "spin": 4, "S²": 6.0, "highest_filled_level_eV": -4.05, "dipole_D": 1.42, "next_configuration_eV": 0.05, "starts_tried": 26}, {"distance_Å": 0.4, "screening": 0.0896, "electrons": "27 σ, 26 π, 9 δ", "spin": 4, "S²": 6.01, "highest_filled_level_eV": -4.88, "dipole_D": 1.32, "next_configuration_eV": 0.65, "starts_tried": 21}, {"distance_Å": 0.45, "screening": 0.072, "electrons": "27 σ, 26 π, 9 δ", "spin": 4, "S²": 6.01, "highest_filled_level_eV": -4.1, "dipole_D": 0.02, "spin_in_other_methods": {"MP2": 2, "CCSD(T)": 2}, "next_configuration_eV": 0.47, "starts_tried": 21}, {"distance_Å": 0.5, "screening": 0.0588, "electrons": "26 σ, 28 π, 8 δ", "spin": 0, "S²": 0.0, "highest_filled_level_eV": -4.62, "dipole_D": 1.98, "spin_in_other_methods": {"Hartree–Fock": 2}, "starts_tried": 13}, {"distance_Å": 0.6, "screening": 0.0403, "electrons": "26 σ, 28 π, 8 δ", "spin": 0, "S²": 0.0, "highest_filled_level_eV": -5.05, "dipole_D": 2.72, "starts_tried": 8}, {"distance_Å": 0.7, "screening": 0.0281, "electrons": "26 σ, 28 π, 8 δ", "spin": 0, "S²": 0.0, "highest_filled_level_eV": -4.51, "dipole_D": 2.53, "starts_tried": 6}, {"distance_Å": 0.8, "screening": 0.0191, "electrons": "26 σ, 28 π, 8 δ", "spin": 0, "S²": 0.0, "highest_filled_level_eV": -5.56, "dipole_D": 1.29, "starts_tried": 7}, {"distance_Å": 0.9, "screening": 0.0129, "electrons": "26 σ, 28 π, 8 δ", "spin": 0, "S²": 0.0, "highest_filled_level_eV": -5.45, "dipole_D": 0.72, "starts_tried": 14}, {"distance_Å": 1.0, "screening": 0.009, "electrons": "28 σ, 26 π, 8 δ", "spin": 2, "S²": 2.0, "highest_filled_level_eV": -4.31, "dipole_D": 0.15, "next_configuration_eV": 0.13, "starts_tried": 19}, {"distance_Å": 1.1, "screening": 0.00617, "electrons": "28 σ, 27 π, 7 δ", "spin": 2, "S²": 2.0, "highest_filled_level_eV": -3.82, "dipole_D": 0.17, "next_configuration_eV": 0.17, "starts_tried": 20}, {"distance_Å": 1.2, "screening": 0.00418, "electrons": "28 σ, 28 π, 6 δ", "spin": 0, "S²": 1.0, "highest_filled_level_eV": -3.89, "dipole_D": 0.04, "spin_in_other_methods": {"LDA": 2, "PBE0": 2, "ωB97M-V": 2, "Hartree–Fock": 2, "MP2": 2, "CCSD(T)": 2}, "next_configuration_eV": 0.38, "starts_tried": 20}, {"distance_Å": 1.3, "screening": 0.00278, "electrons": "28 σ, 28 π, 6 δ", "spin": 0, "S²": 1.0, "highest_filled_level_eV": -3.53, "dipole_D": 0.02, "spin_in_other_methods": {"LDA": 2, "PBE0": 2, "ωB97M-V": 2, "Hartree–Fock": 2, "MP2": 2, "CCSD(T)": 2}, "next_configuration_eV": 0.59, "starts_tried": 19}, {"distance_Å": 1.4, "screening": 0.00178, "electrons": "28 σ, 28 π, 6 δ", "spin": 0, "S²": 1.0, "highest_filled_level_eV": -3.18, "dipole_D": 0.14, "spin_in_other_methods": {"LDA": 2, "PBE0": 2, "ωB97M-V": 2, "Hartree–Fock": 4, "CCSD(T)": 2}, "next_configuration_eV": 0.56, "starts_tried": 17}, {"distance_Å": 1.5, "screening": 0.00108, "electrons": "28 σ, 28 π, 6 δ", "spin": 0, "S²": 1.0, "highest_filled_level_eV": -2.82, "dipole_D": 0.41, "spin_in_other_methods": {"LDA": 2, "PBE0": 2, "ωB97M-V": 2, "Hartree–Fock": 4, "CCSD(T)": 2}, "next_configuration_eV": 0.55, "starts_tried": 20}, {"distance_Å": 1.6, "screening": 0.000605, "electrons": "28 σ, 28 π, 6 δ", "spin": 0, "S²": 1.0, "highest_filled_level_eV": -2.63, "dipole_D": 0.8, "spin_in_other_methods": {"LDA": 2, "PBE0": 2, "ωB97M-V": 2, "Hartree–Fock": 6, "CCSD(T)": 2}, "next_configuration_eV": 0.56, "starts_tried": 20}, {"distance_Å": 1.8, "screening": 0.000109, "electrons": "29 σ, 28 π, 5 δ", "spin": 2, "S²": 2.06, "highest_filled_level_eV": -3.24, "dipole_D": 2.2, "spin_in_other_methods": {"Hartree–Fock": 6, "MP2": 0}, "next_configuration_eV": 0.13, "starts_tried": 21}, {"distance_Å": 2.0, "screening": -0.000108, "electrons": "29 σ, 28 π, 5 δ", "spin": 2, "S²": 2.21, "highest_filled_level_eV": -3.43, "dipole_D": 2.26, "spin_in_other_methods": {"Hartree–Fock": 6, "MP2": 6}, "next_configuration_eV": 0.02, "starts_tried": 23}, {"distance_Å": 2.2, "screening": -0.000206, "electrons": "29 σ, 27 π, 6 δ", "spin": 4, "S²": 6.55, "highest_filled_level_eV": -2.89, "dipole_D": 0.36, "spin_in_other_methods": {"ωB97M-V": 6, "Hartree–Fock": 6, "MP2": 6, "CCSD(T)": 6}, "next_configuration_eV": 0.15, "starts_tried": 24}]}, "convergence_with_the_basis": [{"distance_Å": 0.4, "r²SCAN_eV": {"double_zeta": 2918.0, "triple_zeta": 2893.5, "quadruple_zeta": 2890.9}, "triple_over_quadruple_in_%": 0.1}, {"distance_Å": 0.8, "r²SCAN_eV": {"double_zeta": 311.5, "triple_zeta": 308.2, "quadruple_zeta": 307.5}, "triple_over_quadruple_in_%": 0.2}, {"distance_Å": 1.3, "r²SCAN_eV": {"double_zeta": 27.77, "triple_zeta": 27.58, "quadruple_zeta": 27.48}, "triple_over_quadruple_in_%": 0.3}, {"distance_Å": 1.6, "r²SCAN_eV": {"double_zeta": 4.919, "triple_zeta": 4.883, "quadruple_zeta": 4.841}, "triple_over_quadruple_in_%": 0.9}], "against_VASP": {"about": "How close VASP's PAW files can come. These are other runs than those above: r²SCAN without spin and with Fermi smearing of 0.3 eV, for the pair and its atoms, so that both codes treat spin and occupations alike. The values are free energies. VASP had its PBE-made files, a cubic box of 11 Å and the stated cutoff. Its error is against PySCF with all electrons, and includes those of its frozen cores, its overlapping spheres, its cutoff and its box, and that of PySCF's basis. The box's reached 3.5% in tests with Cs, at 3 eV. VASP's error is given as a percentage only where the all-electron repulsion is over 3 eV. A null is a run that didn't converge or finish, as VASP's may not where its spheres overlap far.", "values": [{"distance_Å": 0.9, "all_electrons_eV": 183.5, "VASP_eV": {"V and Y_sv at 400 eV": 131.4, "V_pv and Y_sv at 400 eV": 201.2, "V_sv_GW and Y_sv_GW at 900 eV": 194.4}, "error_in_%": {"V and Y_sv at 400 eV": -28.4, "V_pv and Y_sv at 400 eV": 9.6, "V_sv_GW and Y_sv_GW at 900 eV": 5.9}}, {"distance_Å": 1.0, "all_electrons_eV": 114.0, "VASP_eV": {"V and Y_sv at 400 eV": 82.66, "V_pv and Y_sv at 400 eV": 128.7, "V_sv_GW and Y_sv_GW at 900 eV": 118.8}, "error_in_%": {"V and Y_sv at 400 eV": -27.5, "V_pv and Y_sv at 400 eV": 12.9, "V_sv_GW and Y_sv_GW at 900 eV": 4.2}}, {"distance_Å": 1.1, "all_electrons_eV": 70.09, "VASP_eV": {"V and Y_sv at 400 eV": 51.23, "V_pv and Y_sv at 400 eV": 85.9, "V_sv_GW and Y_sv_GW at 900 eV": 71.72}, "error_in_%": {"V and Y_sv at 400 eV": -26.9, "V_pv and Y_sv at 400 eV": 22.6, "V_sv_GW and Y_sv_GW at 900 eV": 2.3}}, {"distance_Å": 1.2, "all_electrons_eV": 42.81, "VASP_eV": {"V and Y_sv at 400 eV": 31.85, "V_pv and Y_sv at 400 eV": 57.3, "V_sv_GW and Y_sv_GW at 900 eV": 43.06}, "error_in_%": {"V and Y_sv at 400 eV": -25.6, "V_pv and Y_sv at 400 eV": 33.8, "V_sv_GW and Y_sv_GW at 900 eV": 0.6}}, {"distance_Å": 1.3, "all_electrons_eV": 25.43, "VASP_eV": {"V and Y_sv at 400 eV": 19.68, "V_pv and Y_sv at 400 eV": 35.59, "V_sv_GW and Y_sv_GW at 900 eV": 25.31}, "error_in_%": {"V and Y_sv at 400 eV": -22.6, "V_pv and Y_sv at 400 eV": 39.9, "V_sv_GW and Y_sv_GW at 900 eV": -0.5}}, {"distance_Å": 1.4, "all_electrons_eV": 14.24, "VASP_eV": {"V and Y_sv at 400 eV": 11.47, "V_pv and Y_sv at 400 eV": 19.85, "V_sv_GW and Y_sv_GW at 900 eV": 14.06}, "error_in_%": {"V and Y_sv at 400 eV": -19.4, "V_pv and Y_sv at 400 eV": 39.4, "V_sv_GW and Y_sv_GW at 900 eV": -1.3}}, {"distance_Å": 1.5, "all_electrons_eV": 7.076, "VASP_eV": {"V and Y_sv at 400 eV": 5.825, "V_pv and Y_sv at 400 eV": 9.628, "V_sv_GW and Y_sv_GW at 900 eV": 6.93}, "error_in_%": {"V and Y_sv at 400 eV": -17.7, "V_pv and Y_sv at 400 eV": 36.1, "V_sv_GW and Y_sv_GW at 900 eV": -2.1}}, {"distance_Å": 1.6, "all_electrons_eV": 2.607, "VASP_eV": {"V and Y_sv at 400 eV": 2.127, "V_pv and Y_sv at 400 eV": 3.623, "V_sv_GW and Y_sv_GW at 900 eV": 2.505}}, {"distance_Å": 1.8, "all_electrons_eV": -1.565, "VASP_eV": {"V and Y_sv at 400 eV": -1.511, "V_pv and Y_sv at 400 eV": -1.356, "V_sv_GW and Y_sv_GW at 900 eV": -1.62}}, {"distance_Å": 2.0, "all_electrons_eV": -2.724, "VASP_eV": {"V and Y_sv at 400 eV": -2.656, "V_pv and Y_sv at 400 eV": -2.627, "V_sv_GW and Y_sv_GW at 900 eV": -2.758}}, {"distance_Å": 2.2, "all_electrons_eV": -2.911, "VASP_eV": {"V and Y_sv at 400 eV": -2.895, "V_pv and Y_sv at 400 eV": -2.86, "V_sv_GW and Y_sv_GW at 900 eV": -2.928}}]}, "notes_on_the_results": {"doubts": ["At 1.8 Å a coupled-cluster amplitude is over 0.25, so one determinant describes the pair poorly, and MP2 and CCSD(T) are less sure there.", "At 1.3, 1.4, 1.5, 1.6, 1.8 Å MP2 is over 1.5 eV and over 10% from CCSD(T), so its second order isn't enough there."]}, "run_times": ["a free atom's levels in PySCF, in r²SCAN and then Hartree–Fock, to choose its frozen core, 2 runs (1 atoms): 4 to 5 s each on 16 vCPUs (AMD EPYC).", "all-electron runs of a free atom in PySCF: a search of its configurations in r²SCAN, and then LDA, PBE0, ωB97M-V, Hartree–Fock, MP2 and CCSD(T), 2 runs (1 atoms): 179 to 235 s each on 16 vCPUs (AMD EPYC).", "all-electron runs of the pair at each distance in PySCF: a search of its configurations in r²SCAN, and then LDA, PBE0, ωB97M-V, Hartree–Fock, MP2 and CCSD(T) (2 atoms): 9,998 s on 32 vCPUs (Intel Xeon).", "a search of the pair's configurations, in all-electron Hartree–Fock in PySCF (2 atoms): 2,497 s on 16 vCPUs (AMD EPYC).", "all-electron runs of a free atom in PySCF, from each high-spin filling of its s and d orbitals: r²SCAN, LDA, PBE0, ωB97M-V, Hartree–Fock, MP2 and CCSD(T), 2 runs (1 atoms): 87 to 171 s each on 16 vCPUs (AMD EPYC, Intel Xeon).", "all-electron r²SCAN single points without spin in PySCF, of the pair and its atoms (2 atoms): 249 s on 16 vCPUs (Intel Xeon)."]}